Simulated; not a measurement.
{"formula": "Ca5SnS6", "space_group": "C2/m", "property": "elastic stiffness", "method": {"name": "r²SCAN, from the stresses under strains of about 1% with the atoms relaxed, at 0 K", "program": "dft", "known_error": "In our tests of r²SCAN on semiconductors and insulators without moments, the bulk modulus was typically 6% from the measured one (167 crystals), and the shear modulus 4%, mostly too high (57)."}, "notes": ["The constants are the independent ones, in Voigt's notation, with x along a and y in the plane of a and b.", "The first three moduli are a polycrystal's, as Hill's means of Reuss's and Voigt's bounds, and they give the sound speeds and the Debye temperature. The hydrostatic bulk modulus is a single crystal's, in the limit of zero pressure. The minimum conductivity is Cahill's estimate of what vibrations alone would carry in the same solid fully disordered, at high temperature, and isn't the crystal's.", "An elastically stable crystal can still have unstable vibrations.", "The values leave out spin–orbit coupling.", "The remaining notes are on the crystal's structure and ground state.", "The gap in r²SCAN is typically 20 to 30% too narrow, by our tests."], "values": {"bulk_modulus_GPa": 60.8, "shear_modulus_GPa": 38.9, "young_modulus_GPa": 96.3, "poisson_ratio": 0.24, "elastically_stable": true, "elastic_constants_GPa": {"C11": 110, "C12": 32.2, "C13": 40.4, "C22": 110, "C23": 40.3, "C33": 101, "C44": 47.3, "C55": 47.4, "C66": 38.9, "C15": -11.8, "C25": 11.9, "C35": 0.0, "C46": 12.0}, "density_g_per_cm3": 3.01, "hydrostatic_bulk_modulus_GPa": 60.8, "bulk_modulus_bounds_GPa": [60.8, 60.8], "shear_modulus_bounds_GPa": [37.2, 40.6], "universal_anisotropy_index": 0.46, "bulk_over_shear_modulus": 1.56, "young_moduli_along_x_y_z_GPa": [87.1, 87.2, 78.4], "linear_compressibilities_along_x_y_z_per_TPa": [5.46, 5.46, 5.52], "longitudinal_sound_speed_km_per_s": 6.12, "transverse_sound_speed_km_per_s": 3.6, "mean_sound_speed_km_per_s": 3.99, "debye_temperature_K": 414, "minimum_lattice_thermal_conductivity_W_per_m_K": 0.9}, "structure": {"cell": {"a": 7.02, "b": 12.158, "c": 7.015, "beta": 109.49}, "sites": [["Ca", "2a", 0, 0, 0], ["Ca", "4g", 0, 0.3351, 0], ["Ca", "4h", 0, 0.1672, 0.5], ["Sn", "2d", 0, 0.5, 0.5], ["S", "4i", 0.2454, 0, 0.7534], ["S", "8j", 0.2462, 0.1694, 0.247]], "relaxed_in": "r²SCAN", "starting_structure": "a calculated one from the Alexandria database"}, "ground_state": {"method": "r²SCAN", "program": "dft", "energy_above_hull_meV_per_atom": 33, "magnetic_order": "none"}, "run_times": {"this_property": ["r²SCAN relaxation in a fixed cell for the elastic constants, 8 runs (12 atoms, 4×4×4 k-mesh): from 8 s (2 steps) to 15 s (3 steps) on 16 vCPUs (AMD EPYC), summing to 77 s."]}}